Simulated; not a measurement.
{"formula": "Y4Ir2In5", "space_group": "P2/m", "property": "electric field gradients and quadrupole couplings", "method": {"name": "r²SCAN", "program": "dft", "known_error": "These runs use's own PAW data, which differ from the ground state's."}, "notes": ["The gradients are for atoms at rest. Vzz is the tensor's principal value of largest size. A coupling is the size of eQVzz/h, for the isotope's tabulated quadrupole moment Q (Stone, IAEA, INDC(NDS)-0833, 2021). A site's number counts its element's sites in the structure's order.", "Spin–orbit coupling is left out, which can move the gradients at and beside Ir and In. In our tests it moved some heavy elements' by next to nothing, and Bi's in Bi₂Se₃ by over half."], "structure": {"cell": {"a": 7.671, "b": 3.627, "c": 9.631, "beta": 94.22}, "sites": [["Y", "2m", 0.282, 0, 0.5552], ["Y", "2m", 0.3277, 0, 0.1472], ["Ir", "2n", 0.4248, 0.5, 0.3581], ["In", "1b", 0, 0.5, 0], ["In", "2n", 0.0494, 0.5, 0.3222], ["In", "2n", 0.3219, 0.5, 0.846]], "relaxed_in": "r²SCAN", "starting_structure": "a calculated one from the Alexandria database"}, "values": {"sites": {"Y1": {"Vzz_1e21_V_per_m2": -3.03, "asymmetry": 0.47}, "Y2": {"Vzz_1e21_V_per_m2": 4.86, "asymmetry": 0.04}, "Ir": {"Vzz_1e21_V_per_m2": 32.3, "asymmetry": 0.21, "Vzz_axis": "along b", "isotope": "191Ir", "quadrupole_coupling_size_MHz": 637, "highest_NQR_line_MHz": 321}, "In1": {"Vzz_1e21_V_per_m2": -14.9, "asymmetry": 0.43, "isotope": "115In", "quadrupole_coupling_size_MHz": 279, "highest_NQR_line_MHz": 45.7}, "In2": {"Vzz_1e21_V_per_m2": -13.4, "asymmetry": 0.18, "isotope": "115In", "quadrupole_coupling_size_MHz": 251, "highest_NQR_line_MHz": 41.7}, "In3": {"Vzz_1e21_V_per_m2": -11.6, "asymmetry": 0.22, "isotope": "115In", "quadrupole_coupling_size_MHz": 216, "highest_NQR_line_MHz": 35.9}}}, "ground_state": {"method": "r²SCAN", "program": "dft", "energy_above_hull_meV_per_atom": 60, "magnetic_order": "none"}, "notes_on_the_results": {"notes": ["By Löwdin's projections in the DFT code, Ir's d orbitals hold 8.16 electrons, and dxy + dx²−y² − (dxz + dyz)/2 − dz² is −0.03, with z along the axis of Vzz. These counts move charge from anions to cations, so they compare only between sites with like neighbours, and to about 0.03 electron. A positive imbalance makes Vzz more positive, but uneven p orbitals, which aren't counted, often outweigh it.", "The gradient at Ir is less sure than the known error says.", "At Y1, Y2, In1, In2 and In3, a coarser mesh of k-points may change the gradient by up to a quarter, or by 0.04 × 10²¹ V/m² where it is small."]}, "run_times": {"this_property": ["r²SCAN single point with electric field gradients (11 atoms, 720 k-points): 43 s on 4 vCPUs (AMD EPYC).", "r²SCAN single point with electric field gradients on a coarser k-mesh as a check (11 atoms, 320 k-points): 59 s on 4 vCPUs (Intel Xeon).", "r²SCAN single point (11 atoms, 320 k-points): 18 s on 16 vCPUs (AMD EPYC).", "Together these used 12 vCPU-minutes."]}}